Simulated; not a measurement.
{"formula": "CuCoZrS4", "space_group": "Imma", "property": "large polarons", "method": {"name": "r²SCAN, by Fröhlich's model and Feynman's solution of it, from the band masses, the Born charges and the vibrations at Γ", "program": "dft", "known_error": "In our tests on six simple semiconductors and halides, the electrons' coupling lay within 20% of the value that follows from measurements in five (listed by Devreese, arXiv:cond-mat/0004497) and was half of it in CuCl (whose measured phonon we took from memory), and holes, edges of d or f bands and compounds of Pb, Bi or Po weren't tested."}, "notes": ["Masses are in electron masses, at the polar phonons' energy from each band edge, and α is the Fröhlich coupling. The model leaves out short-range forces, which can trap a carrier whatever its α.", "Here k is in the reciprocal vectors of the cell that is given.", "The remaining notes are on the crystal's structure and ground state.", "r²SCAN puts Cu's and Ag's filled d levels too high, so such a compound's gap is typically 0.6 to 1.1 eV too narrow, and can close."], "caution": "Some of these results are doubtful; see the notes after them.", "values": {"electron_frohlich_coupling": null, "electron_polaron_binding_meV": null, "electron_polaron_mass_m_e": null, "hole_frohlich_coupling": null, "hole_polaron_binding_meV": null, "hole_polaron_mass_m_e": null, "mean_longitudinal_polar_phonon_meV": null}, "structure": {"cell": {"a": 7.125, "b": 7.084, "c": 9.916}, "sites": [["Cu", "4e", 0, 0.25, 0.6193], ["Co", "4a", 0, 0, 0], ["Zr", "4c", 0.25, 0.25, 0.25], ["S", "8h", 0, -0.0029, 0.2359], ["S", "8i", 0.2181, 0.25, 0.9937]], "relaxed_in": "r²SCAN", "starting_structure": "a guess, made by putting other elements into a structure that a learned potential had relaxed, and scaling its cell"}, "ground_state": {"method": "r²SCAN", "program": "dft", "energy_above_hull_meV_per_atom": 71, "magnetic_order": "none"}, "notes_on_the_results": {"notes": ["A vibration at Γ is imaginary, at 61i cm⁻¹, so the crystal would distort. That vibration's kinetic energy is 65% Zr, 18% Cu and 15% S.", "ε∞ is 15.46. What follows is for the undistorted crystal, and leaves out any vibration that stays imaginary with the long wave's own field. By the others, 1/ε∞ − 1/ε₀, as a mean over directions, is 0.0425. The longitudinal polar modes that screen most lie between 9 and 36 meV. One mean stands for them only roughly. Of all this, only ε∞ counts as a value.", "Electrons, at a point near k = (0.54, 0.46, 0): the conductivity mass is 0.70, and α uses ⟨√m⟩² = 0.73. Summed over the polar modes, α is 1.01, and with a mean phonon of 19 meV the length √(ħ/2mω) is 16.6 Å. The polaron is bound by 19.4 meV, and its mass is 0.84. Another valley at Γ, 0.13 eV further from the gap, is left out. None of these numbers for the electrons counts as a value, since the crystal would distort.", "Holes, at Γ: the conductivity mass is 0.73, and α uses ⟨√m⟩² = 0.84, over 2 bands. Summed over the polar modes, α is 1.08, and with a mean phonon of 19 meV the length √(ħ/2mω) is 15.6 Å. The polaron is bound by 20.3 meV, and its mass is 0.94. With the band's anisotropy, the coupling is taken to add to the polaron's mass as α = 1.37 would in a round band. By direction and band, the masses run from about 0.20 to 2.5 or more, so one mass stands for them only roughly. None of these numbers for the holes counts as a value, since the crystal would distort.", "With so narrow a calculated gap, ε∞ and a light band's mass can be far off, and the polarons' values with them."]}, "run_times": {"this_property": ["r²SCAN DFPT Γ-point phonons, permittivity and Born charges with their ground state (14 atoms, 144 k-points, 10×10×10 k-mesh for the density and further k-points of its own for the field's response): 3.9 min on 16 vCPUs (Intel Xeon).", "r²SCAN single point with band energies, 2 runs (14 atoms, 108 k-points): 11 s (bands at 56 k-points) and 33 s (bands at 197 k-points) on 16 vCPUs (Intel Xeon).", "r²SCAN single point with band energies, 3 runs (14 atoms, 108 k-points): from 19 s (bands at 4 k-points) to 27 s (bands at 19 k-points) on 4 vCPUs (Intel Xeon), summing to 71 s.", "Together these used 79 vCPU-minutes."]}}